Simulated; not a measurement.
{"material": "RhO₂ on Ge(110)", "family": "metallic compounds on silicon and germanium", "design": {"semiconductor": "Ge", "face": "(110)", "contact": "RhO2"}, "name": "RhO₂ on Ge(110)", "semiconductor": "Ge", "semiconductor_face": "(110)", "contact": "RhO2", "contact_structure": "relaxed from COD 1538934", "contact_space_group": "P4_2/mnm", "spin": "none, so any magnetic order is left out", "terminating_element": null, "segregated_element": null, "method": "Periodic cells of alternating semiconductor and contact, each with two interfaces and its own orientation of the contact, which takes the strain. The learned potential PET-MAD chose each cell's endings and arrangement. Our DFT code then relaxed all but the semiconductor's middle in r²SCAN (PAW, 480 eV). A barrier joins r²SCAN's Fermi level to the bulk's HSE06 band edges through the electrostatic potential in that middle, with spin–orbit coupling in the valence edge. It and the interface energy are means of the cell's two interfaces. The interface energy is against the bulk semiconductor and the strained contact, whose strain energy is the learned potential's, at the chemical potentials given, which are in the middle of any range that is left free, and against the pure element for any added atoms. That with no reservoir has each cell at the potentials that favour it least, of those that the two crystals allow. A relaxation has settled once its forces are under 0.12 eV/Å and the next step promises under 0.03 eV, or once they are under 0.35 eV/Å and two steps have gained under 0.03 eV.", "check_against_measurements": {"summary": "This method failed its comparison with measurements on such contacts. Against published barriers of 12 compound contacts on Si and Ge, half of them sputtered nitrides and most with one reading, it was 0.30 eV off (root mean square). The difference between two contacts was 0.36 eV off, which is worse than the 0.26 eV of predicting none, and had the right sign in only 7 of 18 pairs that differ by 0.2 eV or more. Three of the nitrides, including the worst miss, had an amorphous layer at the interface, which the calculation lacks, but it fails without them too. SiGe and interface energies are unchecked. So these values are this method's, and aren't known to be a real contact's.", "properties": {}}, "known_limit": "In the comparison with measurements, six of the seven contacts on Ge whose electron barriers were calculated under 0.35 eV measure 0.49 to 0.60 eV. So a low calculated electron barrier on Ge, or a high one for holes, is probably not a real contact's.", "notes": ["every interface is clean and at 0 K; the search lets the outer 3 to 4 Å of each crystal mix, which for a reactive metal can take up most or all of the contact, as that may be only 11 Å thick", "the search is short and can miss the lowest arrangement, and the barriers have no image lowering or band bending", "the k-mesh is shifted to leave out the zone's centre, so states at a band's very edge aren't sampled; a negative barrier means that the Fermi level lies in the band, and its size is rough", "VASP supplied the band edges' small steps from the k-mesh to the true extrema, and the spin–orbit shift"], "caution": "Some of these results are doubtful; see the notes after them.", "electron_barrier_eV": 0.81, "hole_barrier_eV": -0.16, "hse06_band_gap_eV": 0.65, "interface_energy_J_per_m2": -2.88, "interface_energy_with_no_reservoir_J_per_m2": -1.37, "values_are": "means over the cells", "cells_without_a_result": 0, "barrier_standard_error_eV": 0.14, "barrier_standard_error_is": "from the 0.14 eV by which such a contact's cells usually scatter", "chemical_potentials_against_the_elements_eV": {"Ge": 0.0, "Rh": -1.43, "O": -0.71}, "cells": [{"contact_face": "(100)", "contact_strains_percent": [6.2, 3.3], "area_angstrom2": 45.6, "formula": "Ge50O50Rh19", "electron_barrier_eV": 0.81, "hole_barrier_eV": -0.16, "interface_energy_J_per_m2": -2.88, "rough_electron_barriers_at_the_semiconductors_upper_and_lower_faces_from_the_field_in_its_middle_eV": [0.88, 0.74], "depth_of_the_deepest_atom_whose_bonding_differs_from_the_bulks_angstrom": 3.7, "k_mesh": [6, 4, 1], "largest_force_eV_per_angstrom": 0.086, "relaxation_settled": true, "thickest_mixed_layer_angstrom": 4.7, "contact_atoms": 69, "contact_atoms_over_3.6_angstrom_from_the_semiconductors": 29, "structure_from_the_learned_potential": {"lattice_angstrom": [[0.0, 5.676, 0.0], [-8.027, 0.0, 0.0], [-3.742, 2.535, 40.587]], "species": ["Rh", "Rh", "Rh", "O", "O", "O", "O", "O", "O", "Ge", "Rh", "Rh", "Ge", "O", "O", "O", "O", "O", "O", "Ge", "Ge", "Ge", "O", "Ge", "Ge", "Ge", "Ge", "Ge", "Ge", "Ge", "Ge", "Ge", "Ge", "Ge", "Ge", "Ge", "Ge", "Ge", "Ge", "Ge", "Ge", "Ge", "Ge", "Ge", "Ge", "Ge", "Ge", "Ge", "Ge", "Ge", "Ge", "Ge", "Ge", "Ge", "Ge", "Ge", "Ge", "Ge", "Ge", "Ge", "Ge", "Ge", "Ge", "Ge", "O", "Ge", "Ge", "O", "O", "O", "O", "O", "O", "Ge", "Ge", "Rh", "Rh", "O", "O", "O", "O", "O", "O", "Rh", "Rh", "Rh", "O", "O", "O", "O", "O", "O", "Rh", "Rh", "Rh", "O", "O", "O", "O", "O", "O", "Rh", "Rh", "Rh", "O", "O", "O", "O", "O", "O", "Rh", "Rh", "Rh", "O", "O", "O", "O", "O", "O"], "cartesian_positions_angstrom": [[-6.166, -0.505, -15.58], [-3.312, 1.554, -15.58], [-0.65, 3.326, -15.498], [-7.759, 4.818, -14.526], [-2.612, 3.271, -14.404], [-5.02, 0.946, -14.486], [-5.285, 3.923, -14.227], [-2.388, 0.351, -14.24], [-7.772, 2.036, -14.146], [-3.852, -0.695, -14.227], [-5.935, 2.236, -13.257], [-0.569, 0.412, -13.384], [-2.632, 2.901, -12.631], [-4.227, 2.537, -12.08], [-1.681, 4.339, -12.039], [-6.781, 0.679, -12.086], [-6.853, 3.35, -11.783], [-1.676, 1.522, -12.054], [-4.094, -0.372, -12.209], [-5.729, -0.852, -11.133], [-2.602, 0.025, -11.216], [-7.279, 1.9, -10.714], [-5.97, 1.886, -9.492], [-0.094, 4.374, -8.087], [-1.09, 0.795, -9.331], [-3.946, 4.453, -8.321], [-5.934, 2.985, -8.03], [-2.027, 2.79, -8.035], [-6.02, 1.419, -6.02], [-2.007, 1.419, -6.02], [-4.013, 0.0, -6.02], [0.0, 0.0, -6.02], [-4.013, 4.257, -4.013], [0.0, 4.257, -4.013], [-2.007, 2.838, -4.013], [-6.02, 2.838, -4.013], [-2.007, 1.419, -2.007], [-6.02, 1.419, -2.007], [0.0, 0.0, -2.007], [-4.013, 0.0, -2.007], [0.0, 4.257, 0.0], [-4.013, 4.257, 0.0], [-6.02, 2.838, 0.0], [-2.007, 2.838, 0.0], [-6.02, 1.419, 2.007], [-2.007, 1.419, 2.007], [-4.013, 0.0, 2.007], [0.0, 0.0, 2.007], [-4.013, 4.257, 4.013], [0.0, 4.257, 4.013], [-2.007, 2.838, 4.013], [-6.02, 2.838, 4.013], [-2.007, 1.419, 6.02], [-6.02, 1.419, 6.02], [0.0, 0.0, 6.02], [-4.013, 0.0, 6.02], [-5.982, 2.939, 7.906], [-3.99, 4.294, 8.024], [-0.008, 4.244, 8.045], [-2.009, 2.748, 8.144], [-5.766, 1.956, 10.125], [-4.341, 5.55, 10.132], [-2.191, 1.054, 10.135], [-0.091, 5.367, 10.278], [-7.454, 1.372, 10.269], [-6.164, 4.24, 11.631], [-2.044, 1.818, 12.464], [-6.133, 0.095, 12.668], [-3.784, 1.855, 13.042], [-1.178, 3.351, 13.059], [-6.3, 3.119, 13.247], [-1.138, 0.642, 13.332], [-3.742, 4.796, 13.566], [-4.832, 0.494, 13.732], [-7.803, 3.185, 14.19], [-1.935, 4.868, 14.46], [-4.468, 3.154, 14.504], [-8.001, 4.762, 15.037], [-5.21, 1.381, 15.213], [-2.722, 3.308, 15.411], [-5.379, 4.388, 15.666], [-7.92, 2.25, 15.677], [-2.678, 0.484, 15.698], [-1.788, 2.041, 16.642], [-4.418, 0.165, 16.701], [-7.108, 3.935, 16.708], [-6.248, 5.564, 17.549], [-3.531, 1.752, 17.582], [-0.885, 3.634, 17.541], [-0.865, 0.795, 17.81], [-6.193, 2.713, 17.872], [-3.551, 4.582, 17.858], [-7.112, 1.121, 18.751], [-4.421, 3.015, 18.77], [-1.754, 4.9, 18.748], [-7.998, 5.209, 19.652], [-5.318, 1.431, 19.666], [-2.634, 3.324, 19.671], [-7.996, 2.373, 19.944], [-5.318, 4.274, 19.931], [-2.636, 0.489, 19.941], [-1.751, 2.069, 20.852], [-7.104, 3.954, 20.844], [-4.426, 0.178, 20.842], [-6.212, 5.538, 21.733], [-3.546, 1.762, 21.758], [-0.852, 3.641, 21.766], [-0.869, 0.839, 22.065], [-6.226, 2.713, 22.069], [-3.539, 4.588, 22.011], [-7.063, 1.095, 22.938], [-4.429, 3.026, 22.947], [-1.762, 4.896, 22.927], [-8.026, 5.252, 23.852], [-5.3, 1.448, 23.906], [-2.668, 3.338, 23.851], [-7.807, 2.23, 24.422], [-5.294, 4.346, 24.152], [-2.716, 0.473, 24.102]]}, "structure_relaxed_in_r2scan": {"lattice_angstrom": [[0.0, 5.676, 0.0], [-8.027, 0.0, 0.0], [-3.741, 2.559, 40.571]], "species": ["Rh", "Rh", "Rh", "O", "O", "O", "O", "O", "O", "Ge", "Rh", "Rh", "Ge", "O", "O", "O", "O", "O", "O", "Ge", "Ge", "Ge", "O", "Ge", "Ge", "Ge", "Ge", "Ge", "Ge", "Ge", "Ge", "Ge", "Ge", "Ge", "Ge", "Ge", "Ge", "Ge", "Ge", "Ge", "Ge", "Ge", "Ge", "Ge", "Ge", "Ge", "Ge", "Ge", "Ge", "Ge", "Ge", "Ge", "Ge", "Ge", "Ge", "Ge", "Ge", "Ge", "Ge", "Ge", "Ge", "Ge", "Ge", "Ge", "O", "Ge", "Ge", "O", "O", "O", "O", "O", "O", "Ge", "Ge", "Rh", "Rh", "O", "O", "O", "O", "O", "O", "Rh", "Rh", "Rh", "O", "O", "O", "O", "O", "O", "Rh", "Rh", "Rh", "O", "O", "O", "O", "O", "O", "Rh", "Rh", "Rh", "O", "O", "O", "O", "O", "O", "Rh", "Rh", "Rh", "O", "O", "O", "O", "O", "O"], "cartesian_positions_angstrom": [[-6.164, -0.531, -15.549], [-3.313, 1.515, -15.538], [-0.658, 3.297, -15.453], [-7.781, 4.823, -14.517], [-2.613, 3.228, -14.368], [-5.041, 0.917, -14.456], [-5.291, 3.884, -14.217], [-2.402, 0.32, -14.193], [-7.848, 2.068, -14.028], [-3.871, -0.717, -14.152], [-5.947, 2.223, -13.224], [-0.592, 0.381, -13.315], [-2.634, 2.825, -12.597], [-4.238, 2.457, -12.078], [-1.726, 4.278, -11.977], [-6.796, 0.687, -12.057], [-6.812, 3.358, -11.742], [-1.727, 1.442, -11.964], [-4.139, -0.44, -12.155], [-5.773, -0.832, -11.07], [-2.656, -0.079, -11.096], [-7.226, 1.913, -10.644], [-5.872, 1.897, -9.484], [-0.088, 4.361, -8.093], [-1.092, 0.862, -9.329], [-3.929, 4.474, -8.337], [-5.899, 2.997, -8.025], [-2.041, 2.817, -8.015], [-6.02, 1.419, -6.02], [-2.007, 1.419, -6.02], [-4.013, 0.0, -6.02], [0.0, 0.0, -6.02], [-4.013, 4.257, -4.013], [0.0, 4.257, -4.013], [-2.007, 2.838, -4.013], [-6.02, 2.838, -4.013], [-2.007, 1.419, -2.007], [-6.02, 1.419, -2.007], [0.0, 0.0, -2.007], [-4.013, 0.0, -2.007], [0.0, 4.257, 0.0], [-4.013, 4.257, 0.0], [-6.02, 2.838, 0.0], [-2.007, 2.838, 0.0], [-6.02, 1.419, 2.007], [-2.007, 1.419, 2.007], [-4.013, 0.0, 2.007], [0.0, 0.0, 2.007], [-4.013, 4.257, 4.013], [0.0, 4.257, 4.013], [-2.007, 2.838, 4.013], [-6.02, 2.838, 4.013], [-2.007, 1.419, 6.02], [-6.02, 1.419, 6.02], [0.0, 0.0, 6.02], [-4.013, 0.0, 6.02], [-5.997, 2.928, 7.905], [-4.014, 4.288, 8.019], [-0.006, 4.268, 8.055], [-2.002, 2.752, 8.137], [-5.805, 1.966, 10.132], [-4.366, 5.595, 10.102], [-2.187, 1.068, 10.12], [-0.076, 5.391, 10.278], [-7.5, 1.418, 10.311], [-6.107, 4.235, 11.566], [-2.027, 1.838, 12.436], [-6.147, 0.062, 12.653], [-3.78, 1.881, 13.007], [-1.177, 3.38, 13.037], [-6.273, 3.105, 13.246], [-1.144, 0.702, 13.386], [-3.739, 4.81, 13.581], [-4.827, 0.517, 13.663], [-7.793, 3.164, 14.158], [-1.919, 4.881, 14.46], [-4.471, 3.156, 14.489], [-7.983, 4.757, 14.999], [-5.202, 1.373, 15.162], [-2.705, 3.282, 15.362], [-5.354, 4.335, 15.727], [-7.913, 2.26, 15.676], [-2.648, 0.453, 15.746], [-1.799, 2.053, 16.622], [-4.434, 0.175, 16.68], [-7.12, 3.947, 16.687], [-6.276, 5.614, 17.475], [-3.577, 1.8, 17.502], [-0.921, 3.682, 17.464], [-0.89, 0.843, 17.848], [-6.225, 2.754, 17.917], [-3.585, 4.631, 17.916], [-7.109, 1.124, 18.746], [-4.423, 3.017, 18.765], [-1.751, 4.907, 18.74], [-7.965, 5.17, 19.586], [-5.292, 1.395, 19.606], [-2.602, 3.292, 19.607], [-7.968, 2.337, 20.004], [-5.286, 4.228, 20.007], [-2.6, 0.456, 20.006], [-1.75, 2.073, 20.863], [-7.105, 3.955, 20.855], [-4.426, 0.18, 20.851], [-6.247, 5.574, 21.69], [-3.577, 1.804, 21.715], [-0.88, 3.682, 21.73], [-0.894, 0.88, 22.143], [-6.256, 2.749, 22.141], [-3.57, 4.623, 22.084], [-7.071, 1.104, 22.96], [-4.437, 3.03, 22.966], [-1.764, 4.904, 22.946], [-8.001, 5.214, 23.829], [-5.272, 1.414, 23.872], [-2.644, 3.312, 23.824], [-7.802, 2.219, 24.472], [-5.269, 4.304, 24.224], [-2.692, 0.433, 24.173]]}}], "notes_on_the_results": {"notes": ["at hole barriers under 0.02 eV the Fermi level is inside r²SCAN's own valence band, whose holes may hold the barrier up", "in its cell the two crystals have mixed, so the interface isn't abrupt: the barrier there is that of the mixed layer found, and not of the contact's own crystal and face, and the interface energy includes the heat of that reaction, as far as this thin cell and short search let it go", "the search could add or remove atoms at the chemical potentials given, as if from a reservoir, and the interface energy includes what that gained; had the two crystals been their only source, with pure elements left over, the same cells would give −1.37 J/m², or less if those elements reacted in turn"]}, "run_times": ["structure search with the learned potential PET-MAD, 2 runs (119 to 220 atoms): 701 to 780 s each on 16 vCPUs (AMD EPYC, Intel Xeon).", "r²SCAN relaxation in our DFT code (119 atoms): 139 s on 16 vCPUs (AMD EPYC).", "r²SCAN single point in our DFT code (119 atoms): 1,287 s on 16 vCPUs (Intel Xeon)."]}